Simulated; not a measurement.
{"formula": "SnGe4Te4Se", "space_group": "R3m", "property": "Seebeck coefficient against doping and temperature", "of": {"carriers": "holes"}, "method": {"name": "Boltzmann equation at a constant relaxation time, on r²SCAN's bands with spin–orbit coupling and without rVV10", "program": "The DFT code and BoltzTraP2 26.3.1", "known_error": "In our tests on 18 doped crystals with gaps under 1 eV in r²SCAN, it missed 76 measured coefficients by 24 μV/K in the median, and nine in ten by under 100. Our checks add no k-points between the lines that a note describes, so a value can occasionally be off by several times what they show, above all where many bands cross near an edge, as in a supercell."}, "notes": ["The undoped values hang on the gap, and the coefficient above all on the assumption that electrons and holes have the same relaxation time. At 300 K they hold only for a perfect crystal, since a real one's defects can outnumber so few carriers.", "Each mass is that of one parabolic band with as many holes and the same conductivity or Seebeck coefficient. Those are of the holes alone, and count the undoped crystal's own among them.", "The values without an axis are for grains of all orientations side by side.", "While one sign of carrier conducts, the coefficient depends on how the relaxation time changes with energy, and not on its length. The second set of values has scattering in proportion to the density of states, which in doped crystals missed measurements by more, nearly always falling short, and sometimes had the wrong sign.", "The highest power factor is sought among the dopings of 10¹⁷ to 10²¹ per cm³ that give the coefficient the carriers' own sign, and leave the Fermi level within 0.5 eV of the gap.", "Doping only moves the Fermi level in the static crystal's bands, which is crude at 10²¹ per cm³. Phonon drag and polarons are left out, and whether the crystal can be so doped or so heated isn't calculated.", "The remaining notes are on the crystal's structure and ground state.", "Without spin–orbit coupling, a narrow gap in r²SCAN+rVV10 of a compound of Sb, Te, Hg or Tl can be too wide as well as too narrow."], "caution": "Some of these results are doubtful; see the notes after them.", "structure": {"cell": {"a": 4.179, "c": 54.037}, "sites": [["Sn", "3a", 0, 0, 0], ["Ge", "3a", 0, 0, 0.1965], ["Ge", "3a", 0, 0, 0.3971], ["Ge", "3a", 0, 0, 0.5959], ["Ge", "3a", 0, 0, 0.7969], ["Te", "3a", 0, 0, 0.0909], ["Te", "3a", 0, 0, 0.2897], ["Te", "3a", 0, 0, 0.4907], ["Te", "3a", 0, 0, 0.8902], ["Se", "3a", 0, 0, 0.6934]], "relaxed_in": "r²SCAN+rVV10", "starting_structure": "a calculated one from the Materials Project"}, "values": {"net_doping_per_cm3": [1e+18, 1e+19, 1e+20, 1e+21], "seebeck_coefficient_microvolt_per_K": {"300 K": [482, 287, 119, 33], "600 K": [364, 382, 200, 63], "900 K": [30, 264, 249, 91]}, "seebeck_coefficient_with_scattering_by_density_of_states_microvolt_per_K": {"300 K": [429, 233, 74, 13], "600 K": [219, 316, 140, 26], "900 K": [-13, 185, 183, 42]}, "seebeck_coefficient_by_axis_microvolt_per_K": {"a": {"300 K": [488, 292, 121, 32], "600 K": [414, 384, 199, 62], "900 K": [75, 287, 248, 90]}, "c": {"300 K": [466, 272, 113, 35], "600 K": [234, 377, 204, 67], "900 K": [-70, 198, 254, 96]}}, "conductivity_over_relaxation_time_1e18_per_ohm_m_s": {"300 K": [0.13, 1.3, 12, 97], "600 K": [0.17, 1.2, 12, 92], "900 K": [1.2, 1.6, 11, 86]}, "conductivity_over_relaxation_time_by_axis_1e18_per_ohm_m_s": {"a": {"300 K": [0.15, 1.5, 14, 110], "600 K": [0.19, 1.4, 13, 100], "900 K": [1.2, 1.8, 12, 95]}, "c": {"300 K": [0.1, 1.0, 8.5, 77], "600 K": [0.14, 0.87, 8.1, 72], "900 K": [1.1, 1.3, 7.8, 67]}}, "undoped_seebeck_coefficient_microvolt_per_K": {"300 K": -59, "600 K": -17, "900 K": -8}, "undoped_seebeck_coefficient_with_scattering_by_density_of_states_microvolt_per_K": {"300 K": -388, "600 K": -148, "900 K": -41}, "undoped_seebeck_coefficient_by_axis_microvolt_per_K": {"a": {"300 K": 196, "600 K": 81, "900 K": 37}, "c": {"300 K": -402, "600 K": -190, "900 K": -105}}, "undoped_conductivity_over_relaxation_time_1e18_per_ohm_m_s": {"300 K": 0.00043, "600 K": 0.13, "900 K": 1.2}, "undoped_conductivity_over_relaxation_time_by_axis_1e18_per_ohm_m_s": {"a": {"300 K": 0.00037, "600 K": 0.12, "900 K": 1.2}, "c": {"300 K": 0.00055, "600 K": 0.14, "900 K": 1.1}}, "undoped_carriers_of_each_sign_per_cm3": {"300 K": 1500000000000000.0, "600 K": 5.1e+17, "900 K": 5.4e+18}, "fermi_level_below_the_valence_band_top_eV": {"300 K": [-0.08, -0.02, 0.07, 0.3], "600 K": [-0.21, -0.1, 0.04, 0.29], "900 K": [-0.25, -0.19, -0.01, 0.28]}, "conductivity_mass_in_electron_masses": {"300 K": [0.21, 0.21, 0.23, 0.29], "600 K": [0.23, 0.24, 0.25, 0.31], "900 K": [0.26, 0.26, 0.27, 0.33]}, "seebeck_mass_in_electron_masses": {"300 K": [0.91, 0.92, 0.96, 1.1], "600 K": [1.0, 1.0, 1.0, 1.1], "900 K": [1.1, 1.1, 1.1, 1.1]}, "highest_power_factor_over_relaxation_time_1e10_W_per_m_K2_s": {"300 K": null, "600 K": 53, "900 K": 88}, "doping_at_that_power_factor_per_cm3": {"300 K": null, "600 K": 3e+20, "900 K": 4e+20}, "seebeck_coefficient_at_that_power_factor_microvolt_per_K": {"300 K": null, "600 K": 125, "900 K": 150}, "gap_of_these_bands_eV": 0.48}, "ground_state": {"method": "r²SCAN+rVV10", "program": "dft", "energy_above_hull_meV_per_atom": 33, "magnetic_order": "none"}, "notes_on_the_results": {"notes": ["The undoped crystal's own electrons and holes change the coefficient by 10 μV/K or more up to 10¹⁸ per cm³ at 600 K and up to 10¹⁹ at 900 K, and the second set's often at heavier doping and lower temperature too. Those values hang on the gap, and on giving electrons and holes the same relaxation time. r²SCAN usually makes a gap too narrow. HSE06 gives these bands a gap of 0.61 eV.", "The bands have a gap of 0.48 eV, against a gap of 0.60 eV without spin–orbit coupling.", "The sums count the calculated bands' states within 1.2 eV of the band edges, with BoltzTraP2's limit on the Fermi function's argument (fd._FD_XMAX) set to 60. For the second set, our script finds the mean squared velocity at each energy in bins of 0.005 meV, on up to eight randomly shifted k-meshes.", "BoltzTraP2 interpolated the bands from 3,874 k-points that symmetry leaves distinct, and misses further points near the edges by about 3 meV. The crystal's lattice planes lie up to 18.0 Å apart, so each k-point near a band edge was put on a line of 16 across the zone, at right angles to those planes. As a check, the sums were repeated with lines of half as many, and with a Fourier series that is smoother from one line to the next, each time with other random shifts. That changes the given tables of Seebeck coefficients and conductivities by 3% or less, with a coefficient's size taken as at least 86 μV/K and at most 500. Any that it changes by over 5%, or doesn't give, is null, as is an axis's coefficient wherever its conductivity is. So is any mass or power factor that rests on one, or itself changes by over 10%, or whose best doping isn't settled."]}, "run_times": {"this_property": ["r²SCAN single point, 2 runs (10 atoms): 9 s (49 k-points) and 16 s (169 k-points) on 4 vCPUs (AMD EPYC).", "r²SCAN single point with band energies, 3 runs (10 atoms, 100 k-points): from 24 s (bands at 36 k-points) to 34 s (bands at 56 k-points) on 4 vCPUs (AMD EPYC), summing to 92 s.", "r²SCAN+SOC single point with band energies, 6 runs (10 atoms, 100 k-points): from 24 s (bands at 21 k-points) to 2.4 min (bands at 127 k-points) on 16 vCPUs, summing to 6.8 min.", "r²SCAN+SOC single point with band energies, 14 runs (10 atoms, 100 k-points, bands at 233 k-points): 2.9 to 15 min each on 16 vCPUs (Intel Xeon), summing to 90 min.", "BoltzTraP2, band interpolation and Boltzmann transport, 3 runs (10 atoms, 22 bands): from 1.7 min (1,946 irreducible k-points) to 2.8 min (3,874 irreducible k-points) on 4 vCPUs, summing to 7.1 min.", "Together these used 26 vCPU-hours."]}}